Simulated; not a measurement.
{"formula": "Eu3Rh4Al12", "space_group": "P6_3/mmc", "property": "magnetic ordering temperature, exchange couplings and magnons", "method": {"name": "r²SCAN+U (U = 5.4 eV on Eu) linear response, with a classical Monte Carlo", "program": "The DFT code and UppASD 6.0.2"}, "notes": ["These values belong to the calculated collinear order, which may well not be the real one, and another order would have others.", "The spins are turned slightly, with all the electrons free to relax, and the energy is mapped on E = −Σ J e·e over pairs of unit vectors, so a positive J favours parallel spins.", "The model leaves out anisotropy, which can hold a collinear order against a small gain.", "The Curie–Weiss temperature is much rougher than an ordering temperature, and can have the wrong sign where couplings compete.", "A coupling's neighbours are the number of such pairs that an atom of its first site has, on average.", "An element's sites are numbered as they come in the structure.", "The remaining notes are on the crystal's structure and ground state.", "r²SCAN puts Eu's filled 4f levels too high, which narrows the gap of a compound of divalent Eu or closes it, and its volume can be 5% too small.", "r²SCAN can choose the wrong magnetic order in a metal."], "caution": "Some of these results are doubtful; see the notes after them.", "values": {"curie_temperature_K": null, "mean_field_temperature_K": null, "curie_weiss_temperature_K": 119, "model_keeps_the_order": false, "magnon_bandwidth_meV": null, "mean_spins_with_what_they_induce_μB": {"Eu": 7.31}, "chief_couplings": [{"pair": "Eu–Eu", "distance_Å": 3.71, "neighbours": 2, "J_meV": 16.8}, {"pair": "Eu–Eu", "distance_Å": 5.13, "neighbours": 2, "J_meV": -1.5}, {"pair": "Eu–Eu", "distance_Å": 5.65, "neighbours": 4, "J_meV": 1.1}, {"pair": "Eu–Eu", "distance_Å": 6.76, "neighbours": 4, "J_meV": 1.3}, {"pair": "Eu–Eu", "distance_Å": 8.85, "neighbours": 2, "J_meV": -1.1}, {"pair": "Eu–Eu", "distance_Å": 8.85, "neighbours": 4, "J_meV": -0.1}]}, "structure": {"cell": {"a": 8.845, "c": 9.612}, "sites": [["Eu", "6h", 0.1935, 0.387, 0.25], ["Rh", "2a", 0, 0, 0], ["Rh", "6g", 0.5, 0, 0], ["Al", "2b", 0, 0, 0.25], ["Al", "4f", "1/3", "2/3", 0.0047], ["Al", "6h", 0.5628, 0.1256, 0.25], ["Al", "12k", 0.1626, 0.3252, 0.5774]], "relaxed_in": "r²SCAN", "starting_structure": "a measured one from the Crystallography Open Database"}, "ground_state": {"method": "r²SCAN", "program": "dft", "energy_above_hull_meV_per_atom": 0, "magnetic_order": "ferromagnetic", "kind_of_order_is_decided_in_this_method": false}, "notes_on_the_results": {"notes": ["Europium's couplings are weak, so they can be sensitive to the PAW data, to the U, and to the orbitals on which that acts, which here are orthogonalised pseudo-atomic ones.", "In this calculation it is a metal. The moment on Al2 (0.10 μB) counts as induced, and not as a spin. Induced moments are by Hirshfeld's partitioning.", "All of one atom's couplings add up to: Eu +30.8 meV. The model fades them out between 12 and 24 Å, and each sum is of the faded ones, though the chief couplings are given whole.", "Cooled in UppASD, the model ends in a spiral or canted state, 6.1 meV per spin below this order. That gain is 28.3% of the cooled state's energy. In that state the Eu–Eu pairs at 5.13 Å that are parallel in this order have a mean cosine of −0.39, and the Eu–Eu pairs at 8.85 Å that are parallel in this order have a mean cosine of −0.33.", "In a classical Monte Carlo (UppASD) the cooled state orders at 50 K, against 166 K in mean field. Since that state isn't the collinear order that was calculated, neither of its temperatures is given as a value. Couplings from small turns may not hold so far from the calculated order, so they suggest only that turning some spins would lower it.", "The response is on a k-mesh of 180 points, with a smearing of 0.1 eV.", "A metal's distant couplings converge slowly. In our test on 142 metals of up to 16 atoms, by the force theorem, a k-mesh 1.5 times as fine, with the couplings faded out by 36 Å, changed the mean-field temperature by a median 1%. It changed those stiffnesses and magnon speeds that we would give as values by a median 3%, and one in ten by over 14%, and it reversed the order's stability against small turns in 9 of the metals.", "The remaining notes are on the crystal's structure and ground state.", "The magnetic order is undecided, since the lowest states are too close to rank with confidence."]}, "run_times": {"this_property": ["r²SCAN+U single point (38 atoms, 3×3×3 k-mesh, spin-polarised, light settings): 12 s on 16 vCPUs (AMD EPYC).", "r²SCAN+U single point with exchange couplings (38 atoms, 180 k-points, spin-polarised): 15 min on 16 vCPUs (Intel Xeon).", "UppASD, classical Heisenberg Monte Carlo temperature scan with the model's ground state (6 spins and 1,572 couplings per cell, supercells of some thousands of spins): 4.3 min on 2 vCPUs (AMD EPYC).", "Together these used 4.1 vCPU-hours."]}}